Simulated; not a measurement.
{"film": "amorphous HfSiO₄", "guest": "Ag", "charge": "0", "method": "Plane-wave PAW DFT in our DFT code, at Γ, in fixed periodic cells with one added atom of the guest. Many starts were proposed by a learned potential, and r²SCAN found every structure here, with a cutoff of 330 eV, coarse grids and a held total spin. Energies are single points at those structures, with a free spin and the program's search for lower electronic states, in r²SCAN, r²SCAN+rVV10 and PBEsol at 570 eV, and in HSE06 and DD-PBE0 at 510 eV. (The cutoffs are smooth, and the program's warnings quote their upper ends, 10% higher.) Another method may prefer another site, spin or path than r²SCAN's. DD-PBE0 is PBE0 with 1/ε∞ of exact exchange, here 0.33. A full shell with a wide gap was tested for a magnetic state only in r²SCAN. There is no spin–orbit coupling, and no thermal or zero-point term. A cell's highest filled and lowest empty Kohn–Sham levels are given where they lie at the guest, shifted for its images, which can put them outside the gap.", "cells": "The film is modelled by 6 periodic cells, with no surface, which were chosen from 8 for a low energy, a wide gap and few dangling bonds. First the learned potential PET-MAD-S 1.6 quenched them from the melt at a median rate of about 70 K/ps, with springs to keep hot anions from pairing. r²SCAN, in an earlier build of our DFT code, then aged each by keeping whichever of over 100 local disturbances lowered it, and r²SCAN+rVV10 relaxed it to zero stress. This record uses 3 of them.", "check_against_measurements": "This film and charge haven't been checked. In the method's main check, which it missed, singly charged ions' barriers in SiO₂ and As₂Se₃ were about a quarter too low. Six looser comparisons were from 56% too low to 31% too high, and four disputed or doubtful measurements were missed by factors of 2 to 9.", "known_errors": "Cells' barriers scatter by a median 21% of their mean. A missed chain leaves a barrier too high, and a missed site too low. Searched twice as hard from another seed, 11 barriers under 2.8 eV moved by a mean of 7% (37% at worst). Higher ones are usually too high: 11 moved by a mean of 12% (39% at worst), mostly downwards. The RPA, at r²SCAN's structures, differed from 113 full shells' barriers by a mean of 4%, and VASP's r²SCAN from 14 barriers by 1%. In cells four times as large, 9 barriers at charge +1 moved by a mean of 1.4%, and 3 other saddles weren't found again. Real films have rarer and deeper traps, and other defects, than a few small cells do.", "film_alone": {"atoms_in_a_cell": {"Hf": 18, "O": 72, "Si": 18}, "density_g_per_cm3": 5.52, "r²SCAN_permittivity_at_Γ_as_a_median_of_three_cells": {"static": 8.7, "optical": 3.03}, "gap_at_Γ_eV": {"r²SCAN": 4.81, "r²SCAN+rVV10": 4.77, "PBEsol": 4.25, "HSE06": 5.96, "DD-PBE0": 7.52}}, "definitions": "A cell's barrier is the highest top on the lowest chain of hops found that takes the guest from its lowest site to a site at least 10 Å away, and counts from the lowest site. The search, in r²SCAN, pulled the guest from the low sites in many directions, ran elastic bands between some of them, converged the saddles that mattered, and relaxed to both sides of each. The other methods were run only at the first site and r²SCAN's one or two highest tops, so they can miss their own highest. It's that atom's own barrier, with no field and no other defect. The charge is the whole cell's, and the barrier has no correction for its images. The film's strain energy is that of its atoms as they stand, with the guest taken away, over the untouched film. Its lasting change compares the last site with the first, each emptied and relaxed. Two of the film's atoms count as bonded up to 0.33 Å over their covalent radii's sum, unless both are Si, Ge, B or P and they share two or more N, O or C neighbours. A bond is listed as broken or made only if their distance also changes by over 0.5 Å, and a metal's contacts with metals, Si or Ge aren't listed.", "this_charge's_mean_energy_over_the_stablest_at_mid-gap_eV": {"r²SCAN": 1.42, "HSE06": 1.72}, "mean_barrier_eV": {"r²SCAN": 1.23, "r²SCAN+rVV10": 1.22, "PBEsol": 1.15, "HSE06": 1.25, "DD-PBE0": 1.23}, "methods_spread_percent_of_r²SCAN's": 8, "methods_agree_on_the_cells'_order": false, "rates": {"about": "log₁₀ of the rate a second of such a move, from each method's mean barrier, with an assumed prefactor of 10¹³ a second, no field, and the film and the charge unchanged. An error of 0.2 eV is 1.5 powers of ten at 400 °C.", "100 °C": {"r²SCAN": -3.6, "r²SCAN+rVV10": -3.5, "PBEsol": -2.5, "HSE06": -3.9, "DD-PBE0": -3.6, "r²SCAN's_slowest_and_fastest_cells": [-5.6, -0.9]}, "400 °C": {"r²SCAN": 3.8, "r²SCAN+rVV10": 3.9, "PBEsol": 4.4, "HSE06": 3.6, "DD-PBE0": 3.8, "r²SCAN's_slowest_and_fastest_cells": [2.7, 5.3]}}, "by_cell": {"cell 1": {"search": "14 paths that a learned potential proposed, 299 pulls (9 of them drawing together atoms of the film that had lost a bond) and 8 bands met 61 sites and 32 converged saddles, in 7,641 force calls, of which the last 3,669 gained little or nothing.", "barrier_eV": {"r²SCAN": 1.38, "r²SCAN+rVV10": 1.35, "PBEsol": 1.08, "HSE06": 1.4, "DD-PBE0": 1.34}, "r²SCAN": {"lowest_site": {"film's_bonds_changed": {"broken": {"Si–O": 1}}, "neighbours_Å": "O 2.43, Si 2.53, O 2.69", "guest's_Bader_charge_e": 0.49, "cell's_moment_μB": 1.0, "guest's_Hirshfeld_moment_μB": 0.35, "highest_filled_level": {"over_the_film's_valence_edge_eV": 1.65, "share_on_the_guest": 0.38}, "lowest_empty_level": {"over_the_film's_valence_edge_eV": 3.0, "share_on_the_guest": 0.4}, "film's_strain_energy_eV": 2.41, "atoms_within_3.6_Å_of_the_guest_xyz": "O -0.16 -0.44 -2.39; Si -1.21 1.82 1.28; O 1.69 -1.64 -1.31; O 2.42 0.20 1.59; O 0.16 2.03 2.13; O -2.02 -1.00 1.98; O 2.61 1.61 -0.59; O -1.39 2.90 0.10; O 0.50 -0.73 3.14; Si 1.07 -1.45 -2.82; O 1.95 -2.61 1.17; O -2.14 1.30 -2.42; Si -1.45 0.09 -3.22"}, "highest_top": {"distance_from_the_lowest_site_Å": 5.2, "film's_bonds_changed_since_then": {"broken": {"Hf–O": 1}, "made": {"Si–O": 1}}, "neighbours_Å": "O 2.19, O 2.24, O 2.29, O 2.35", "guest's_Bader_charge_e": 0.65, "cell's_moment_μB": 1.0, "film's_strain_energy_eV": 1.92, "atoms_within_3.6_Å_of_the_guest_xyz": "O -0.07 -0.11 2.18; O -1.16 1.63 -1.00; O -0.11 -2.15 -0.76; O 1.47 -0.30 -1.81; Si 0.50 -1.58 -2.17; O 0.01 2.36 1.41; Si 0.62 1.33 2.49; Si -0.57 2.83 -0.05; Si -1.10 -1.29 2.68; O -0.82 -0.95 -2.92; O -0.60 -2.57 1.81; Si -0.83 -3.16 0.31; Hf -2.07 0.63 -2.49; O 2.20 1.19 2.24; O 2.97 1.86 -0.20; O -3.33 -0.11 -1.24; O -2.62 -0.94 2.28"}, "hops": [{"top_eV": 0.77, "neighbours_at_the_top_Å": "O 2.51, Si 2.70", "next_site_eV": 0.03, "neighbours_there_Å": "O 2.34, O 2.48, O 2.48", "guest_moves_Å": 1.6, "film's_largest_move_Å": 1.0, "lesser_sites_passed": 2}, {"top_eV": 0.78, "neighbours_at_the_top_Å": "O 2.24, O 2.36, O 2.51", "next_site_eV": 0.34, "neighbours_there_Å": "O 2.44, O 2.46, O 2.48, O 2.59, O 2.60, O 2.67", "guest_moves_Å": 4.8, "film's_largest_move_Å": 0.1}, {"top_eV": 1.38, "neighbours_at_the_top_Å": "O 2.19, O 2.24, O 2.29, O 2.35", "next_site_eV": 0.3, "neighbours_there_Å": "O 2.25, O 2.35, O 2.51, O 2.58", "guest_moves_Å": 5.6, "film's_largest_move_Å": 0.1, "lesser_sites_passed": 2}, {"top_eV": 0.88, "neighbours_at_the_top_Å": "O 2.15, O 2.23, O 2.38, O 2.63", "next_site_eV": 0.03, "neighbours_there_Å": "O 2.34, O 2.48, O 2.48", "guest_moves_Å": 4.6, "film's_largest_move_Å": 0.2}, {"top_eV": 0.25, "top_is": "a site with next to no barrier beside it", "neighbours_at_the_top_Å": "O 2.54, O 2.58, O 2.67, O 2.68, O 2.69", "next_site_eV": 0.25, "neighbours_there_Å": "O 2.54, O 2.58, O 2.67, O 2.68, O 2.69", "guest_moves_Å": 1.5, "film's_largest_move_Å": 0.4}], "film's_bonds_changed_at_the_end": {"broken": {"Hf–O": 1}, "made": {"Si–O": 1}}, "lasting_change_in_the_film_eV": 0.0}}, "cell 2": {"search": "198 pulls and 6 bands met 38 sites and 19 converged saddles, in 4,543 force calls, of which the last 3,723 gained little or nothing.", "barrier_eV": {"r²SCAN": 1.03, "r²SCAN+rVV10": 1.02, "PBEsol": 1.19, "HSE06": 1.08, "DD-PBE0": 1.08}, "r²SCAN": {"lowest_site": {"film's_bonds_changed": "none", "neighbours_Å": "O 2.48, O 2.64, Hf 3.16", "guest's_Bader_charge_e": 0.22, "cell's_moment_μB": 1.0, "guest's_Hirshfeld_moment_μB": 0.38, "highest_filled_level": {"over_the_film's_valence_edge_eV": 2.97, "share_on_the_guest": 0.41}, "lowest_empty_level": {"over_the_film's_valence_edge_eV": 3.86, "share_on_the_guest": 0.38}, "film's_strain_energy_eV": 0.41, "atoms_within_3.6_Å_of_the_guest_xyz": "O -0.81 2.29 0.49; O 1.43 -0.18 2.21; O 2.58 -1.09 -0.51; O 0.44 -2.88 -0.73; O 0.13 -0.08 -3.10; O -2.28 -1.23 -1.74; O -1.14 -0.04 2.92; Hf -0.66 -1.92 -2.42; Si 0.37 0.52 3.19; Hf -1.17 2.69 -1.49; Si 1.94 -2.40 -1.19; O 0.60 2.42 -2.30; Si 0.15 3.01 1.57; Si 1.25 1.16 -3.02; O -2.98 1.71 -0.99; O 0.34 2.10 2.90"}, "highest_top": {"distance_from_the_lowest_site_Å": 6.5, "film's_bonds_changed_since_then": {"broken": {"Hf–O": 4}, "made": {"Hf–O": 1}}, "neighbours_Å": "O 2.30, O 2.31, O 2.35", "guest's_Bader_charge_e": 0.71, "cell's_moment_μB": 1.0, "guest's_Hirshfeld_moment_μB": 0.01, "film's_strain_energy_eV": 2.09, "atoms_within_3.6_Å_of_the_guest_xyz": "O -0.61 -2.15 -0.54; O 1.77 0.94 1.15; O -1.50 1.78 -0.30; O -0.54 1.78 2.11; O -1.99 -0.54 -1.99; O 2.58 -1.27 -0.36; Si -0.96 -1.76 -2.12; O 0.38 -1.05 -2.73; Si 1.01 1.51 2.47; Si -1.31 2.70 1.03; Hf 3.29 0.54 0.00; Si -0.30 -3.29 0.56; O -0.37 -2.74 2.05; Hf -3.03 0.99 -1.35; O 2.62 1.24 -2.00"}, "hops": [{"top_eV": 1.03, "neighbours_at_the_top_Å": "O 2.33, O 2.36, O 2.56, Hf 2.77, Hf 2.82", "next_site_eV": 0.28, "neighbours_there_Å": "O 2.34, O 2.37, O 2.50, Hf 2.92", "guest_moves_Å": 5.1, "film's_largest_move_Å": 0.4}, {"top_eV": 0.58, "neighbours_at_the_top_Å": "O 2.30, O 2.53, O 2.58, O 2.60", "next_site_eV": 0.35, "neighbours_there_Å": "O 2.21, O 2.37, O 2.60, O 2.71, Hf 2.88", "guest_moves_Å": 1.1, "film's_largest_move_Å": 0.7}, {"top_eV": 0.77, "neighbours_at_the_top_Å": "O 2.23, O 2.42, O 2.51, O 2.54", "next_site_eV": 0.43, "neighbours_there_Å": "O 2.23, O 2.39, O 2.42, O 2.47", "guest_moves_Å": 0.3, "film's_largest_move_Å": 1.7, "lesser_sites_passed": 2}, {"top_eV": 1.03, "neighbours_at_the_top_Å": "O 2.30, O 2.31, O 2.35", "next_site_eV": 0.0, "neighbours_there_Å": "O 2.42, O 2.48, O 2.58, O 2.66", "guest_moves_Å": 5.7, "film's_largest_move_Å": 0.3}, {"top_eV": 0.49, "neighbours_at_the_top_Å": "O 2.21, O 2.51, Hf 2.77", "next_site_eV": 0.36, "neighbours_there_Å": "O 2.41, O 2.54, O 2.68", "guest_moves_Å": 3.2, "film's_largest_move_Å": 0.5}], "film's_bonds_changed_at_the_end": {"broken": {"Hf–O": 3}, "made": {"Hf–O": 1}}, "lasting_change_in_the_film_eV": 0.0}}, "cell 3": {"search": "184 pulls and 17 bands met 33 sites and 10 converged saddles, in 4,962 force calls, until nothing was left to try.", "barrier_eV": {"r²SCAN": 1.28, "r²SCAN+rVV10": 1.28, "PBEsol": 1.18, "HSE06": 1.28, "DD-PBE0": 1.28}, "r²SCAN": {"lowest_site": {"film's_bonds_changed": "none", "neighbours_Å": "O 2.51, O 2.70, Hf 3.00", "guest's_Bader_charge_e": 0.23, "cell's_moment_μB": 1.0, "guest's_Hirshfeld_moment_μB": 0.41, "highest_filled_level": {"over_the_film's_valence_edge_eV": 2.83, "share_on_the_guest": 0.45}, "lowest_empty_level": {"over_the_film's_valence_edge_eV": 3.88, "share_on_the_guest": 0.41}, "film's_strain_energy_eV": 0.39, "atoms_within_3.6_Å_of_the_guest_xyz": "O -0.51 1.33 2.06; O 0.67 -2.00 1.67; O 2.06 1.62 0.80; O 2.01 -0.03 -2.18; O -1.93 -1.46 1.75; Hf -2.49 -1.59 -0.50; O 0.11 2.68 -1.50; O -2.17 2.29 -0.34; Si -0.80 -2.63 1.85; O -1.43 -2.04 -2.23; O 3.38 -0.55 0.01; Hf 1.04 1.58 -2.87; Hf 1.06 2.45 2.27; O -3.13 -0.19 -1.64; Si 3.06 -1.09 -1.49"}, "highest_top": {"distance_from_the_lowest_site_Å": 2.6, "film's_bonds_changed_since_then": {"broken": {"Hf–O": 1}}, "neighbours_Å": "O 2.11, O 2.14, O 2.59", "guest's_Bader_charge_e": 0.65, "cell's_moment_μB": 1.0, "film's_strain_energy_eV": 1.8, "atoms_within_3.6_Å_of_the_guest_xyz": "O -0.64 0.34 1.98; O 1.54 -0.18 -1.47; O -1.00 -1.73 -1.65; O -2.04 -1.62 0.96; Si 1.98 1.37 -1.46; O 2.22 1.83 0.07; Si -2.07 -0.42 2.02; Hf 0.96 -2.12 -2.14; O -2.55 0.50 -1.96; O 0.90 2.38 -2.15; Hf 0.72 0.04 3.40; O -3.15 0.69 1.52"}, "hops": [{"top_eV": 1.28, "neighbours_at_the_top_Å": "O 2.11, O 2.14, O 2.59", "next_site_eV": 0.54, "neighbours_there_Å": "O 2.35, O 2.37, O 2.42", "guest_moves_Å": 4.6, "film's_largest_move_Å": 0.6, "lesser_sites_passed": 1}, {"top_eV": 0.68, "neighbours_at_the_top_Å": "O 2.22, O 2.31, O 2.62, O 2.64", "next_site_eV": 0.45, "neighbours_there_Å": "O 2.30, O 2.32, O 2.33, O 2.67", "guest_moves_Å": 2.5, "film's_largest_move_Å": 0.1}, {"top_eV": 1.04, "neighbours_at_the_top_Å": "O 2.33, O 2.38, O 2.68, Si 2.87", "next_site_eV": 0.5, "neighbours_there_Å": "Hf 3.14", "guest_moves_Å": 5.9, "film's_largest_move_Å": 0.8}], "film's_bonds_changed_at_the_end": "none", "lasting_change_in_the_film_eV": 0.0}}}, "doubts": ["Some of these results are doubtful; see the notes after them."], "notes_on_the_results": {"doubts": ["At the highest top in cell 1, in r²SCAN, r²SCAN+rVV10, PBEsol, HSE06 and DD-PBE0, an electron lies in the film, away from the guest.", "At the highest top in cell 2, in r²SCAN, r²SCAN+rVV10, PBEsol, HSE06 and DD-PBE0, an electron lies in the film, away from the guest.", "At the highest top in cell 3, in r²SCAN, r²SCAN+rVV10, PBEsol, HSE06 and DD-PBE0, an electron lies in the film, away from the guest."]}, "run_times": ["further relaxations at one charge, in r²SCAN at the searches' cutoff, in our DFT code, 3 runs (109 atoms): 93 to 108 s each on one H100.", "a stretch of the search for hops, in r²SCAN at the searches' cutoff, in our DFT code, 4 runs (109 atoms): 696 to 1,140 s each on one H100.", "searches for saddles and their ends with a learned potential, and not DFT, 2 runs (109 atoms): 88 to 144 s each on one shared H100.", "saddles from proposed paths, in r²SCAN at the searches' cutoff, in our DFT code (109 atoms): 254 s on one H100.", "single points in r²SCAN, with the search for lower states, in our DFT code, 8 runs (108 to 109 atoms): 155 to 1,106 s each on 8 vCPUs (AMD EPYC 9755).", "single points in r²SCAN, then r²SCAN+rVV10, then PBEsol, with the search for lower states, in our DFT code, 7 runs (109 atoms): 243 to 552 s each on 8 vCPUs (AMD EPYC 9755).", "single points in HSE06, then DD-PBE0, with the search for lower states, in our DFT code, 7 runs (109 atoms): 30 to 58 s each on one H100.", "relaxations of the film with the guest taken out, in r²SCAN at the searches' cutoff, in our DFT code, 3 runs (108 atoms): 176 to 321 s each on 4 vCPUs (AMD EPYC 9755).", "bands that could complete a lower chain, in r²SCAN at the searches' cutoff, in our DFT code (109 atoms): 101 s on one H100."]}